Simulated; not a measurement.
{"formula": "EuNi2Si2", "space_group": "I4/mmm", "property": "orbital make-up of the electronic states", "method": {"name": "r²SCAN, with Löwdin's projections of the states", "program": "our DFT code", "known_error": "In our tests on 61 crystals, our DFT code and VASP agreed within 0.05 eV on a centre and 1 point on a share nine times in ten, but another choice of orbitals often changes a share by 10 to 60% of itself, and typically moves a centre by 0.1 eV, or by 0.3 for an early metal's d and 0.7 for a metal's p."}, "notes": ["Our DFT code projects the states on free atoms' orbitals, made orthogonal by Löwdin's method, and our own script averages over energy, so counts and shares are approximate.", "A shell's centre is the mean energy of the middle 80% of its filled states, over all its element's atoms, and its marks are the means around their 10% and 90% points. Its count includes its share of the bonds, so a formally empty shell has one too.", "Energies are from the Fermi level, and states are counted down to −12 eV, or −17 for Eu 5d and Si 3p. A shell may have gaps between its marks, so its centre is a mean and needn't be a level. Weight in a distant band can pull a mark far out, and the centre too.", "Densities of states are of both spins, and are converged to about 5%, except beside narrow peaks and in dips. Those at the Fermi level are averaged over about 0.1 eV, so beside a steep edge they take in its tail.", "The rest of the states lies in shells that aren't named, such as most elements' outer s, or in no orbital, as between the atoms. Most metals' empty p shells aren't projected on, so their neighbours' counts and shares take in part of that weight.", "The d shell of Eu is wide enough to take in part of the neighbours' states, so its weight in the filled states and at the Fermi level can be too high.", "These states are calculated without spin–orbit coupling, which would split Eu 4f.", "The remaining notes are on the crystal's structure and ground state.", "r²SCAN puts Eu's filled 4f levels too high, which narrows the gap of a compound of divalent Eu or closes it, and its volume can be 5% too small. It also binds trivalent Eu too weakly, by about 0.6 eV for each Eu atom beyond its usual error, in our test against measurement.", "r²SCAN can choose the wrong magnetic order in a metal."], "values": {"filled_shells": {"Eu 5d": {"electrons_per_atom": 2.1, "centre_eV": -3.46, "lower_mark_eV": -8.8, "upper_mark_eV": -0.3}, "Eu 4f": {"electrons_per_atom": 6.7, "centre_eV": -0.41, "lower_mark_eV": -0.6, "upper_mark_eV": -0.2}, "Ni 3d": {"electrons_per_atom": 8.9, "centre_eV": -2.27, "lower_mark_eV": -3.7, "upper_mark_eV": -0.9}, "Si 3p": {"electrons_per_atom": 2.9, "centre_eV": -3.32, "lower_mark_eV": -5.8, "upper_mark_eV": -0.8}}, "states_at_the_fermi_level_per_eV_per_atom": 0.87, "mean_states_per_eV_per_atom_in_ranges_from_the_fermi_level": {"−1.5 to 0 eV": 1.53, "−0.3 to 0 eV": 1.74, "0 to 0.3 eV": 0.66, "0 to 1.5 eV": 0.42}, "shares_at_the_fermi_level_percent": {"Ni 3d": 33, "Eu 4f": 30, "Si 3p": 18, "Eu 5d": 14, "the rest": 6}, "states_at_the_fermi_level_per_eV_per_atom_of_its_element": {"Eu 5d": 0.59, "Eu 4f": 1.29, "Ni 3d": 0.72, "Si 3p": 0.39}}, "structure": {"cell": {"a": 4.004, "c": 9.702}, "sites": [["Eu", "2a", 0, 0, 0], ["Ni", "4d", 0, 0.5, 0.25], ["Si", "4e", 0, 0, 0.3677]], "relaxed_in": "r²SCAN", "starting_structure": "a calculated one from the Materials Project"}, "ground_state": {"method": "r²SCAN", "program": "our DFT code", "energy_above_hull_meV_per_atom": 0, "magnetic_order": "antiferromagnetic"}, "notes_on_the_results": {"notes": ["Within 1.5 eV of the Fermi level the density of states, per eV and atom and averaged over about 0.1 eV, is highest (4.24) at −0.45 eV. It stays above half of that from −0.62 to −0.18 eV. Within 1.5 eV of the Fermi level it is lowest (0.25) at the upper end of that range."]}, "run_times": {"this_property": ["Our DFT code, r²SCAN single point with density of states (10 atoms, 294 k-points, 2,352-point k-mesh for the density of states, spin-polarised): 64 s on 16 vCPUs (AMD EPYC)."]}}